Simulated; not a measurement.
{"material": "amorphous Ta₀.₉Al₀.₁O₂.₄ on 4H-SiC", "family": "amorphous insulators on GaN and silicon carbide", "design": {"channel": "4H-SiC", "host": "Ta", "guest": "Al", "share": 0.1, "nitrogen": 0}, "what": "one periodic stack of amorphous Ta₀.₉Al₀.₁O₂.₄ and 4H-SiC(0001), with two interfaces", "formula": "Al3Ta25C120H24O79Si120", "method": "Quenched from the melt with the learned potential PET-MAD, and partly relaxed in r²SCAN with the channel's inner planes held. The barriers use this stack's line-up, HSE06 edges for the channel, and dielectric-dependent PBE0 edges for the vibrating glass. The channel is two mirrored halves, whose backs are capped with hydrogen and face each other across a gap.", "check_against_measurements": {"summary": "Barriers for holes were compared with 18 photoemission values from three groups, mostly of simple oxides on GaN. A change of insulator within one group's values was 0.63 eV off, against 1.03 eV for predicting no change, but among the metal oxides alone it was hardly better than predicting no change. Barriers for electrons failed the same check (1.6 eV off, no better than no change), and oxynitrides, the interface's own dipole and the other properties are unchecked.", "properties": {"barrier for holes": {"bar": "missed, with an error in a change of 0.63 eV, where 0.5 was allowed and predicting no change gives 1.03", "least_change_taken_as_resolved": "0.65 eV"}}, "failed": {"barrier for electrons": "an error in a change of 1.63 eV, against a bar of 0.50 and 1.60 for predicting no change"}}, "caveats": ["The hybrid's gaps of these glasses can miss those of real films by about 2 eV either way. Silica's is 9.9 eV against a measured 8.9 (Afanas'ev and Stesmans, 2000), and MgO's barriers on GaN are 2.3 eV for holes and 0.1 for electrons, against a measured 1.2 and 2.8 (Supardan and colleagues, 2019)."], "caution": "Some of these results are doubtful; see the notes after them.", "quench_ps": 13.8, "barriers_ev": {"electrons": 0.797, "holes": 1.813}, "r2scan_gap_at_one_k_point_ev": 2.509, "largest_force_left_ev_angstrom": 0.131, "structure_from_learned_potential": {"lattice_angstrom": [[9.228, 5.328, 0.0], [-9.228, 5.328, 0.0], [0.0, 0.0, 46.184]], "sites_fractional": [["Si", 0.9953, 0.4989, 0.5936], ["Si", 0.1635, 0.8381, 0.5935], ["Si", 0.998, 0.0025, 0.5938], ["Si", 0.1591, 0.3328, 0.5945], ["Si", 0.3298, 0.67, 0.5959], ["Si", 0.3309, 0.1687, 0.592], ["Si", 0.5007, 0.505, 0.5938], ["Si", 0.6638, 0.834, 0.593], ["Si", 0.4951, 0.0024, 0.5928], ["Si", 0.664, 0.3368, 0.5917], ["Si", 0.8333, 0.671, 0.5931], ["Si", 0.8308, 0.1701, 0.5935], ["C", 0.1638, 0.6691, 0.5813], ["C", 0.3297, 0.0011, 0.5789], ["C", 0.1639, 0.1693, 0.5802], ["C", 0.3301, 0.5019, 0.582], ["C", 0.4965, 0.8346, 0.5806], ["C", 0.4975, 0.337, 0.5796], ["C", 0.6664, 0.6689, 0.5794], ["C", 0.8309, 0.0024, 0.5806], ["C", 0.6637, 0.1685, 0.58], ["C", 0.8317, 0.5033, 0.5798], ["C", 0.9981, 0.8361, 0.5795], ["C", 0.9968, 0.3345, 0.5791], ["Si", 0.1665, 0.6671, 0.5396], ["Si", 0.3324, 0.9997, 0.5385], ["Si", 0.1658, 0.1672, 0.5391], ["Si", 0.3325, 0.5004, 0.5398], ["Si", 0.4989, 0.8331, 0.5393], ["Si", 0.4995, 0.3342, 0.5387], ["Si", 0.6668, 0.667, 0.5387], ["Si", 0.8331, 0.0005, 0.5392], ["Si", 0.6663, 0.1668, 0.5388], ["Si", 0.8334, 0.5008, 0.5387], ["Si", 0.9997, 0.8338, 0.5388], ["Si", 0.9997, 0.3335, 0.5388], ["C", 0.1667, 0.5, 0.5253], ["C", 0.3333, 0.8333, 0.5253], ["C", 0.1667, 1.0, 0.5253], ["C", 0.3333, 0.3333, 0.5253], ["C", 0.5, 0.6667, 0.5253], ["C", 0.5, 0.1667, 0.5253], ["C", 0.6667, 0.5, 0.5253], ["C", 0.8333, 0.8333, 0.5253], ["C", 0.6667, 1.0, 0.5253], ["C", 0.8333, 0.3333, 0.5253], ["C", 0.0, 0.6667, 0.5253], ["C", 0.0, 0.1667, 0.5253], ["Si", 0.1667, 0.5, 0.4843], ["Si", 0.3333, 0.8333, 0.4843], ["Si", 0.1667, 1.0, 0.4843], ["Si", 0.3333, 0.3333, 0.4843], ["Si", 0.5, 0.6667, 0.4843], ["Si", 0.5, 0.1667, 0.4843], ["Si", 0.6667, 0.5, 0.4843], ["Si", 0.8333, 0.8333, 0.4843], ["Si", 0.6667, 1.0, 0.4843], ["Si", 0.8333, 0.3333, 0.4843], ["Si", 0.0, 0.6667, 0.4843], ["Si", 0.0, 0.1667, 0.4843], ["C", 0.1667, 0.6667, 0.4707], ["C", 0.3333, 0.0, 0.4707], ["C", 0.1667, 0.1667, 0.4707], ["C", 0.3333, 0.5, 0.4707], ["C", 0.5, 0.8333, 0.4707], ["C", 0.5, 0.3333, 0.4707], ["C", 0.6667, 0.6667, 0.4707], ["C", 0.8333, 0.0, 0.4707], ["C", 0.6667, 0.1667, 0.4707], ["C", 0.8333, 0.5, 0.4707], ["C", 0.0, 0.8333, 0.4707], ["C", 0.0, 0.3333, 0.4707], ["Si", 0.1667, 0.6667, 0.4298], ["Si", 0.3333, 0.0, 0.4298], ["Si", 0.1667, 0.1667, 0.4298], ["Si", 0.3333, 0.5, 0.4298], ["Si", 0.5, 0.8333, 0.4298], ["Si", 0.5, 0.3333, 0.4298], ["Si", 0.6667, 0.6667, 0.4298], ["Si", 0.8333, 0.0, 0.4298], ["Si", 0.6667, 0.1667, 0.4298], ["Si", 0.8333, 0.5, 0.4298], ["Si", 0.0, 0.8333, 0.4298], ["Si", 0.0, 0.3333, 0.4298], ["C", 1.0, 0.5, 0.4163], ["C", 0.1667, 0.8333, 0.4163], ["C", 0.0, 0.0, 0.4163], ["C", 0.1667, 0.3333, 0.4163], ["C", 0.3333, 0.6667, 0.4163], ["C", 0.3333, 0.1667, 0.4163], ["C", 0.5, 0.5, 0.4163], ["C", 0.6667, 0.8333, 0.4163], ["C", 0.5, 1.0, 0.4163], ["C", 0.6667, 0.3333, 0.4163], ["C", 0.8333, 0.6667, 0.4163], ["C", 0.8333, 0.1667, 0.4163], ["Si", 1.0, 0.5, 0.3753], ["Si", 0.1667, 0.8333, 0.3753], ["Si", 0.0, 0.0, 0.3753], ["Si", 0.1667, 0.3333, 0.3753], ["Si", 0.3333, 0.6667, 0.3753], ["Si", 0.3333, 0.1667, 0.3753], ["Si", 0.5, 0.5, 0.3753], ["Si", 0.6667, 0.8333, 0.3753], ["Si", 0.5, 1.0, 0.3753], ["Si", 0.6667, 0.3333, 0.3753], ["Si", 0.8333, 0.6667, 0.3753], ["Si", 0.8333, 0.1667, 0.3753], ["C", 0.1667, 0.6667, 0.3616], ["C", 0.3333, 0.0, 0.3616], ["C", 0.1667, 0.1667, 0.3616], ["C", 0.3333, 0.5, 0.3616], ["C", 0.5, 0.8333, 0.3616], ["C", 0.5, 0.3333, 0.3616], ["C", 0.6667, 0.6667, 0.3616], ["C", 0.8333, 0.0, 0.3616], ["C", 0.6667, 0.1667, 0.3616], ["C", 0.8333, 0.5, 0.3616], ["C", 0.0, 0.8333, 0.3616], ["C", 0.0, 0.3333, 0.3616], ["H", 0.1667, 0.6667, 0.3385], ["H", 0.3333, 0.0, 0.3385], ["H", 0.1667, 0.1667, 0.3385], ["H", 0.3333, 0.5, 0.3385], ["H", 0.5, 0.8333, 0.3385], ["H", 0.5, 0.3333, 0.3385], ["H", 0.6667, 0.6667, 0.3385], ["H", 0.8333, 0.0, 0.3385], ["H", 0.6667, 0.1667, 0.3385], ["H", 0.8333, 0.5, 0.3385], ["H", 0.0, 0.8333, 0.3385], ["H", 0.0, 0.3333, 0.3385], ["Si", 0.0062, 0.5029, 0.0002], ["Si", 0.1657, 0.833, 0.9994], ["Si", 0.0027, 0.999, 0.9994], ["Si", 0.1649, 0.3315, 0.999], ["Si", 0.3348, 0.6714, 0.0007], ["Si", 0.3359, 0.1746, 0.9996], ["Si", 0.5045, 0.503, 0.0], ["Si", 0.6676, 0.8325, 0.001], ["Si", 0.5026, 0.0014, 0.0012], ["Si", 0.6645, 0.3334, 0.9997], ["Si", 0.8345, 0.6696, 0.9997], ["Si", 0.8374, 0.1746, 0.9992], ["C", 0.1685, 0.6697, 0.0142], ["C", 0.3336, 0.0026, 0.0122], ["C", 0.1666, 0.1676, 0.0134], ["C", 0.3336, 0.5009, 0.0121], ["C", 0.502, 0.8344, 0.0146], ["C", 0.502, 0.3366, 0.0146], ["C", 0.6688, 0.6683, 0.0145], ["C", 0.8354, 0.0037, 0.0121], ["C", 0.669, 0.1692, 0.0134], ["C", 0.8356, 0.5008, 0.0121], ["C", 0.0015, 0.8336, 0.014], ["C", 0.0027, 0.3361, 0.0141], ["Si", 0.1668, 0.6672, 0.0547], ["Si", 0.3329, 0.0005, 0.054], ["Si", 0.1666, 0.1669, 0.0542], ["Si", 0.3332, 0.4998, 0.0539], ["Si", 0.5003, 0.8332, 0.055], ["Si", 0.5004, 0.3339, 0.0547], ["Si", 0.667, 0.6667, 0.0548], ["Si", 0.8339, 0.001, 0.0539], ["Si", 0.6673, 0.1673, 0.0544], ["Si", 0.8336, 0.5001, 0.0539], ["Si", 0.0004, 0.8334, 0.0545], ["Si", 0.0005, 0.3338, 0.0546], ["C", 0.1667, 0.5, 0.068], ["C", 0.3333, 0.8333, 0.068], ["C", 0.1667, 1.0, 0.068], ["C", 0.3333, 0.3333, 0.068], ["C", 0.5, 0.6667, 0.068], ["C", 0.5, 0.1667, 0.068], ["C", 0.6667, 0.5, 0.068], ["C", 0.8333, 0.8333, 0.068], ["C", 0.6667, 1.0, 0.068], ["C", 0.8333, 0.3333, 0.068], ["C", 0.0, 0.6667, 0.068], ["C", 0.0, 0.1667, 0.068], ["Si", 0.1667, 0.5, 0.109], ["Si", 0.3333, 0.8333, 0.109], ["Si", 0.1667, 1.0, 0.109], ["Si", 0.3333, 0.3333, 0.109], ["Si", 0.5, 0.6667, 0.109], ["Si", 0.5, 0.1667, 0.109], ["Si", 0.6667, 0.5, 0.109], ["Si", 0.8333, 0.8333, 0.109], ["Si", 0.6667, 1.0, 0.109], ["Si", 0.8333, 0.3333, 0.109], ["Si", 0.0, 0.6667, 0.109], ["Si", 0.0, 0.1667, 0.109], ["C", 0.1667, 0.6667, 0.1227], ["C", 0.3333, 0.0, 0.1227], ["C", 0.1667, 0.1667, 0.1227], ["C", 0.3333, 0.5, 0.1227], ["C", 0.5, 0.8333, 0.1227], ["C", 0.5, 0.3333, 0.1227], ["C", 0.6667, 0.6667, 0.1227], ["C", 0.8333, 0.0, 0.1227], ["C", 0.6667, 0.1667, 0.1227], ["C", 0.8333, 0.5, 0.1227], ["C", 0.0, 0.8333, 0.1227], ["C", 0.0, 0.3333, 0.1227], ["Si", 0.1667, 0.6667, 0.1636], ["Si", 0.3333, 0.0, 0.1636], ["Si", 0.1667, 0.1667, 0.1636], ["Si", 0.3333, 0.5, 0.1636], ["Si", 0.5, 0.8333, 0.1636], ["Si", 0.5, 0.3333, 0.1636], ["Si", 0.6667, 0.6667, 0.1636], ["Si", 0.8333, 0.0, 0.1636], ["Si", 0.6667, 0.1667, 0.1636], ["Si", 0.8333, 0.5, 0.1636], ["Si", 0.0, 0.8333, 0.1636], ["Si", 0.0, 0.3333, 0.1636], ["C", 1.0, 0.5, 0.1771], ["C", 0.1667, 0.8333, 0.1771], ["C", 0.0, 0.0, 0.1771], ["C", 0.1667, 0.3333, 0.1771], ["C", 0.3333, 0.6667, 0.1771], ["C", 0.3333, 0.1667, 0.1771], ["C", 0.5, 0.5, 0.1771], ["C", 0.6667, 0.8333, 0.1771], ["C", 0.5, 1.0, 0.1771], ["C", 0.6667, 0.3333, 0.1771], ["C", 0.8333, 0.6667, 0.1771], ["C", 0.8333, 0.1667, 0.1771], ["Si", 1.0, 0.5, 0.2181], ["Si", 0.1667, 0.8333, 0.2181], ["Si", 0.0, 0.0, 0.2181], ["Si", 0.1667, 0.3333, 0.2181], ["Si", 0.3333, 0.6667, 0.2181], ["Si", 0.3333, 0.1667, 0.2181], ["Si", 0.5, 0.5, 0.2181], ["Si", 0.6667, 0.8333, 0.2181], ["Si", 0.5, 1.0, 0.2181], ["Si", 0.6667, 0.3333, 0.2181], ["Si", 0.8333, 0.6667, 0.2181], ["Si", 0.8333, 0.1667, 0.2181], ["C", 0.1667, 0.6667, 0.2317], ["C", 0.3333, 0.0, 0.2317], ["C", 0.1667, 0.1667, 0.2317], ["C", 0.3333, 0.5, 0.2317], ["C", 0.5, 0.8333, 0.2317], ["C", 0.5, 0.3333, 0.2317], ["C", 0.6667, 0.6667, 0.2317], ["C", 0.8333, 0.0, 0.2317], ["C", 0.6667, 0.1667, 0.2317], ["C", 0.8333, 0.5, 0.2317], ["C", 0.0, 0.8333, 0.2317], ["C", 0.0, 0.3333, 0.2317], ["H", 0.1667, 0.6667, 0.2549], ["H", 0.3333, 0.0, 0.2549], ["H", 0.1667, 0.1667, 0.2549], ["H", 0.3333, 0.5, 0.2549], ["H", 0.5, 0.8333, 0.2549], ["H", 0.5, 0.3333, 0.2549], ["H", 0.6667, 0.6667, 0.2549], ["H", 0.8333, 0.0, 0.2549], ["H", 0.6667, 0.1667, 0.2549], ["H", 0.8333, 0.5, 0.2549], ["H", 0.0, 0.8333, 0.2549], ["H", 0.0, 0.3333, 0.2549], ["O", 0.6466, 0.5232, 0.6787], ["O", 0.4653, 0.1809, 0.9123], ["O", 0.4869, 0.6809, 0.6797], ["Ta", 0.9851, 0.844, 0.6554], ["O", 0.833, 0.7888, 0.9161], ["O", 0.3244, 0.8641, 0.6757], ["O", 0.3401, 0.6562, 0.8706], ["O", 0.151, 0.8139, 0.9636], ["O", 0.5881, 0.8944, 0.7614], ["O", 0.0461, 0.4781, 0.8475], ["O", 0.3389, 0.8524, 0.8248], ["Ta", 0.9862, 0.3333, 0.6535], ["O", 0.9826, 0.4818, 0.6287], ["O", 0.027, 0.774, 0.6891], ["Ta", 0.0394, 0.143, 0.7647], ["O", 0.7315, 0.8749, 0.8737], ["Al", 0.3913, 0.4334, 0.7731], ["Ta", 0.0342, 0.0732, 0.8314], ["O", 0.3365, 0.1622, 0.6272], ["O", 0.9686, 0.4762, 0.7306], ["O", 0.1308, 0.3227, 0.6299], ["O", 0.8971, 0.1929, 0.7488], ["Ta", 0.3275, 0.1568, 0.8809], ["O", 0.336, 0.6963, 0.9654], ["O", 0.4649, 0.3309, 0.7621], ["Ta", 0.6654, 0.8008, 0.786], ["O", 0.9983, 0.9941, 0.6291], ["O", 0.2005, 0.507, 0.9198], ["O", 0.5259, 0.6796, 0.9221], ["Ta", 0.018, 0.8705, 0.9324], ["O", 0.0345, 0.5094, 0.9645], ["O", 0.2802, 0.9531, 0.8747], ["Ta", 0.4071, 0.5482, 0.8935], ["O", 0.015, 0.2406, 0.8043], ["O", 0.6686, 0.9995, 0.9182], ["Ta", 0.3489, 0.0309, 0.654], ["O", 0.7697, 0.2639, 0.871], ["O", 0.5354, 0.6175, 0.7705], ["Ta", 0.1486, 0.947, 0.7161], ["O", 0.9584, 0.8871, 0.8467], ["Al", 0.6848, 0.6585, 0.9401], ["O", 0.1437, 0.4975, 0.6734], ["O", 0.6552, 0.8162, 0.6281], ["O", 0.8923, 0.1122, 0.8483], ["O", 0.3542, 0.3525, 0.9038], ["O", 0.8609, 0.9508, 0.7805], ["Ta", 0.4641, 0.9134, 0.7885], ["O", 0.9472, 0.4491, 0.9129], ["O", 0.087, 0.7861, 0.743], ["O", 0.1595, 0.8561, 0.6295], ["O", 0.0784, 0.5235, 0.7824], ["O", 0.8134, 0.8206, 0.6733], ["Ta", 0.5087, 0.3295, 0.938], ["O", 0.6537, 0.8159, 0.9653], ["O", 0.4577, 0.2379, 0.8542], ["Ta", 0.1714, 0.6631, 0.935], ["O", 0.054, 0.036, 0.7318], ["O", 0.7132, 0.7091, 0.8202], ["O", 0.2046, 0.3245, 0.7583], ["O", 0.5796, 0.8621, 0.8144], ["Ta", 0.847, 0.285, 0.7207], ["Ta", 0.0077, 0.3233, 0.9363], ["Ta", 0.8981, 0.4545, 0.8741], ["O", 0.5138, 0.9908, 0.9661], ["O", 0.825, 0.3758, 0.6786], ["O", 0.0699, 0.7297, 0.9135], ["O", 0.2638, 0.6677, 0.716], ["O", 0.8369, 0.1849, 0.6289], ["O", 0.6448, 0.3228, 0.9645], ["Ta", 0.3086, 0.6788, 0.6738], ["O", 0.6448, 0.499, 0.9199], ["Al", 0.4917, 0.1964, 0.7498], ["O", 0.3482, 0.2043, 0.9651], ["Ta", 0.3747, 0.8549, 0.8635], ["O", 0.1783, 0.0221, 0.6749], ["O", 0.0081, 0.9847, 0.9646], ["Ta", 0.6549, 0.3627, 0.6667], ["O", 0.5214, 0.5235, 0.6291], ["O", 0.5597, 0.5861, 0.8698], ["O", 0.5653, 0.9944, 0.8665], ["O", 0.3272, 0.6778, 0.6316], ["Ta", 0.7639, 0.7258, 0.858], ["Ta", 0.1213, 0.4366, 0.8118], ["O", 0.6627, 0.3468, 0.6274], ["O", 0.8432, 0.6844, 0.6294], ["Ta", 0.764, 0.0656, 0.8794], ["O", 0.3354, 0.06, 0.7288], ["O", 0.1313, 0.0221, 0.9103], ["O", 0.8568, 0.2078, 0.9639], ["O", 0.477, 0.0072, 0.628], ["O", 0.5002, 0.0948, 0.7794], ["O", 0.8303, 0.6813, 0.9648], ["O", 0.831, 0.5829, 0.8653], ["O", 0.6574, 0.2425, 0.7288], ["O", 0.5243, 0.5097, 0.9649], ["O", 0.938, 0.1884, 0.907], ["Ta", 0.1412, 0.6465, 0.7463], ["Ta", 0.632, 0.6786, 0.6572], ["O", 0.9255, 0.2224, 0.689], ["O", 0.1295, 0.0889, 0.7954], ["O", 0.143, 0.3184, 0.9636], ["O", 0.2998, 0.768, 0.7704], ["O", 0.1794, 0.1783, 0.8567], ["Ta", 0.5263, 0.8609, 0.94], ["O", 0.4932, 0.1849, 0.6769], ["O", 0.3554, 0.8093, 0.9165], ["O", 0.3052, 0.4699, 0.8069]]}, "structure_after_r2scan": {"lattice_angstrom": [[9.228, 5.328, 0.0], [-9.228, 5.328, 0.0], [0.0, 0.0, 46.184]], "sites_fractional": [["Si", 0.9958, 0.496, 0.5937], ["Si", 0.1646, 0.8354, 0.5932], ["Si", 0.9995, 0.0003, 0.594], ["Si", 0.161, 0.3308, 0.5939], ["Si", 0.331, 0.6677, 0.5956], ["Si", 0.3319, 0.1661, 0.5922], ["Si", 0.5019, 0.5028, 0.5936], ["Si", 0.6651, 0.8318, 0.593], ["Si", 0.4963, 0.9996, 0.5927], ["Si", 0.6652, 0.3346, 0.5918], ["Si", 0.8343, 0.669, 0.5928], ["Si", 0.8318, 0.1674, 0.5932], ["C", 0.1643, 0.6665, 0.5813], ["C", 0.331, 0.9992, 0.5788], ["C", 0.1653, 0.1672, 0.5802], ["C", 0.3315, 0.5002, 0.5817], ["C", 0.498, 0.8328, 0.5806], ["C", 0.4984, 0.3345, 0.5797], ["C", 0.6674, 0.6672, 0.5792], ["C", 0.8321, 0.0001, 0.5805], ["C", 0.6645, 0.1665, 0.58], ["C", 0.8325, 0.5013, 0.5798], ["C", 0.9993, 0.8343, 0.5794], ["C", 0.998, 0.3327, 0.5789], ["Si", 0.1664, 0.6665, 0.5396], ["Si", 0.3326, 0.9994, 0.5385], ["Si", 0.1661, 0.1666, 0.5391], ["Si", 0.3327, 0.5001, 0.5397], ["Si", 0.4992, 0.8328, 0.5392], ["Si", 0.4995, 0.3337, 0.5388], ["Si", 0.667, 0.6667, 0.5387], ["Si", 0.8333, 0.0, 0.5392], ["Si", 0.6663, 0.1664, 0.5388], ["Si", 0.8334, 0.5005, 0.5388], ["Si", 0.9999, 0.8335, 0.5388], ["Si", 0.9998, 0.3332, 0.5387], ["C", 0.1667, 0.5, 0.5253], ["C", 0.3333, 0.8333, 0.5253], ["C", 0.1667, 1.0, 0.5253], ["C", 0.3333, 0.3333, 0.5253], ["C", 0.5, 0.6667, 0.5253], ["C", 0.5, 0.1667, 0.5253], ["C", 0.6667, 0.5, 0.5253], ["C", 0.8333, 0.8333, 0.5253], ["C", 0.6667, 1.0, 0.5253], ["C", 0.8333, 0.3333, 0.5253], ["C", 0.0, 0.6667, 0.5253], ["C", 0.0, 0.1667, 0.5253], ["Si", 0.1667, 0.5, 0.4843], ["Si", 0.3333, 0.8333, 0.4843], ["Si", 0.1667, 1.0, 0.4843], ["Si", 0.3333, 0.3333, 0.4843], ["Si", 0.5, 0.6667, 0.4843], ["Si", 0.5, 0.1667, 0.4843], ["Si", 0.6667, 0.5, 0.4843], ["Si", 0.8333, 0.8333, 0.4843], ["Si", 0.6667, 1.0, 0.4843], ["Si", 0.8333, 0.3333, 0.4843], ["Si", 0.0, 0.6667, 0.4843], ["Si", 0.0, 0.1667, 0.4843], ["C", 0.1667, 0.6667, 0.4707], ["C", 0.3333, 0.0, 0.4707], ["C", 0.1667, 0.1667, 0.4707], ["C", 0.3333, 0.5, 0.4707], ["C", 0.5, 0.8333, 0.4707], ["C", 0.5, 0.3333, 0.4707], ["C", 0.6667, 0.6667, 0.4707], ["C", 0.8333, 0.0, 0.4707], ["C", 0.6667, 0.1667, 0.4707], ["C", 0.8333, 0.5, 0.4707], ["C", 0.0, 0.8333, 0.4707], ["C", 0.0, 0.3333, 0.4707], ["Si", 0.1667, 0.6667, 0.4298], ["Si", 0.3333, 0.0, 0.4298], ["Si", 0.1667, 0.1667, 0.4298], ["Si", 0.3333, 0.5, 0.4298], ["Si", 0.5, 0.8333, 0.4298], ["Si", 0.5, 0.3333, 0.4298], ["Si", 0.6667, 0.6667, 0.4298], ["Si", 0.8333, 0.0, 0.4298], ["Si", 0.6667, 0.1667, 0.4298], ["Si", 0.8333, 0.5, 0.4298], ["Si", 0.0, 0.8333, 0.4298], ["Si", 0.0, 0.3333, 0.4298], ["C", 1.0, 0.5, 0.4163], ["C", 0.1667, 0.8333, 0.4163], ["C", 0.0, 0.0, 0.4163], ["C", 0.1667, 0.3333, 0.4163], ["C", 0.3333, 0.6667, 0.4163], ["C", 0.3333, 0.1667, 0.4163], ["C", 0.5, 0.5, 0.4163], ["C", 0.6667, 0.8333, 0.4163], ["C", 0.5, 1.0, 0.4163], ["C", 0.6667, 0.3333, 0.4163], ["C", 0.8333, 0.6667, 0.4163], ["C", 0.8333, 0.1667, 0.4163], ["Si", 1.0, 0.5, 0.3753], ["Si", 0.1667, 0.8333, 0.3753], ["Si", 0.0, 0.0, 0.3753], ["Si", 0.1667, 0.3333, 0.3753], ["Si", 0.3333, 0.6667, 0.3753], ["Si", 0.3333, 0.1667, 0.3753], ["Si", 0.5, 0.5, 0.3753], ["Si", 0.6667, 0.8333, 0.3753], ["Si", 0.5, 1.0, 0.3753], ["Si", 0.6667, 0.3333, 0.3753], ["Si", 0.8333, 0.6667, 0.3753], ["Si", 0.8333, 0.1667, 0.3753], ["C", 0.1667, 0.6667, 0.3616], ["C", 0.3333, 0.0, 0.3616], ["C", 0.1667, 0.1667, 0.3616], ["C", 0.3333, 0.5, 0.3616], ["C", 0.5, 0.8333, 0.3616], ["C", 0.5, 0.3333, 0.3616], ["C", 0.6667, 0.6667, 0.3616], ["C", 0.8333, 0.0, 0.3616], ["C", 0.6667, 0.1667, 0.3616], ["C", 0.8333, 0.5, 0.3616], ["C", 0.0, 0.8333, 0.3616], ["C", 0.0, 0.3333, 0.3616], ["H", 0.1667, 0.6667, 0.3385], ["H", 0.3333, 0.0, 0.3385], ["H", 0.1667, 0.1667, 0.3385], ["H", 0.3333, 0.5, 0.3385], ["H", 0.5, 0.8333, 0.3385], ["H", 0.5, 0.3333, 0.3385], ["H", 0.6667, 0.6667, 0.3385], ["H", 0.8333, 0.0, 0.3385], ["H", 0.6667, 0.1667, 0.3385], ["H", 0.8333, 0.5, 0.3385], ["H", 0.0, 0.8333, 0.3385], ["H", 0.0, 0.3333, 0.3385], ["Si", 0.004, 0.4999, 0.0001], ["Si", 0.1655, 0.8308, 0.9999], ["Si", 0.0028, 0.9963, 0.9992], ["Si", 0.163, 0.3291, 0.9986], ["Si", 0.3353, 0.6687, 0.0009], ["Si", 0.3351, 0.1719, 0.9999], ["Si", 0.5038, 0.5005, 0.0004], ["Si", 0.6679, 0.8301, 0.0013], ["Si", 0.5031, 0.9984, 0.0004], ["Si", 0.6653, 0.3323, 0.0], ["Si", 0.8339, 0.6665, 0.0003], ["Si", 0.8357, 0.1705, 0.9994], ["C", 0.1682, 0.6669, 0.014], ["C", 0.3344, 0.0007, 0.0119], ["C", 0.1662, 0.1657, 0.0131], ["C", 0.3328, 0.4982, 0.012], ["C", 0.5022, 0.8327, 0.0145], ["C", 0.5016, 0.334, 0.0146], ["C", 0.6683, 0.6661, 0.0147], ["C", 0.8356, 0.0011, 0.012], ["C", 0.6678, 0.1668, 0.0131], ["C", 0.8351, 0.4986, 0.0125], ["C", 0.0011, 0.8315, 0.0141], ["C", 0.0011, 0.3335, 0.0139], ["Si", 0.1666, 0.6666, 0.0546], ["Si", 0.3333, 0.0002, 0.0539], ["Si", 0.1664, 0.1666, 0.0541], ["Si", 0.3328, 0.4992, 0.0539], ["Si", 0.5003, 0.833, 0.0549], ["Si", 0.5003, 0.3335, 0.0548], ["Si", 0.6669, 0.6664, 0.0549], ["Si", 0.834, 0.0005, 0.0539], ["Si", 0.667, 0.1668, 0.0543], ["Si", 0.8336, 0.4996, 0.0541], ["Si", 0.0002, 0.833, 0.0545], ["Si", 0.0002, 0.3333, 0.0544], ["C", 0.1667, 0.5, 0.068], ["C", 0.3333, 0.8333, 0.068], ["C", 0.1667, 1.0, 0.068], ["C", 0.3333, 0.3333, 0.068], ["C", 0.5, 0.6667, 0.068], ["C", 0.5, 0.1667, 0.068], ["C", 0.6667, 0.5, 0.068], ["C", 0.8333, 0.8333, 0.068], ["C", 0.6667, 1.0, 0.068], ["C", 0.8333, 0.3333, 0.068], ["C", 0.0, 0.6667, 0.068], ["C", 0.0, 0.1667, 0.068], ["Si", 0.1667, 0.5, 0.109], ["Si", 0.3333, 0.8333, 0.109], ["Si", 0.1667, 1.0, 0.109], ["Si", 0.3333, 0.3333, 0.109], ["Si", 0.5, 0.6667, 0.109], ["Si", 0.5, 0.1667, 0.109], ["Si", 0.6667, 0.5, 0.109], ["Si", 0.8333, 0.8333, 0.109], ["Si", 0.6667, 1.0, 0.109], ["Si", 0.8333, 0.3333, 0.109], ["Si", 0.0, 0.6667, 0.109], ["Si", 0.0, 0.1667, 0.109], ["C", 0.1667, 0.6667, 0.1227], ["C", 0.3333, 0.0, 0.1227], ["C", 0.1667, 0.1667, 0.1227], ["C", 0.3333, 0.5, 0.1227], ["C", 0.5, 0.8333, 0.1227], ["C", 0.5, 0.3333, 0.1227], ["C", 0.6667, 0.6667, 0.1227], ["C", 0.8333, 0.0, 0.1227], ["C", 0.6667, 0.1667, 0.1227], ["C", 0.8333, 0.5, 0.1227], ["C", 0.0, 0.8333, 0.1227], ["C", 0.0, 0.3333, 0.1227], ["Si", 0.1667, 0.6667, 0.1636], ["Si", 0.3333, 0.0, 0.1636], ["Si", 0.1667, 0.1667, 0.1636], ["Si", 0.3333, 0.5, 0.1636], ["Si", 0.5, 0.8333, 0.1636], ["Si", 0.5, 0.3333, 0.1636], ["Si", 0.6667, 0.6667, 0.1636], ["Si", 0.8333, 0.0, 0.1636], ["Si", 0.6667, 0.1667, 0.1636], ["Si", 0.8333, 0.5, 0.1636], ["Si", 0.0, 0.8333, 0.1636], ["Si", 0.0, 0.3333, 0.1636], ["C", 1.0, 0.5, 0.1771], ["C", 0.1667, 0.8333, 0.1771], ["C", 0.0, 0.0, 0.1771], ["C", 0.1667, 0.3333, 0.1771], ["C", 0.3333, 0.6667, 0.1771], ["C", 0.3333, 0.1667, 0.1771], ["C", 0.5, 0.5, 0.1771], ["C", 0.6667, 0.8333, 0.1771], ["C", 0.5, 1.0, 0.1771], ["C", 0.6667, 0.3333, 0.1771], ["C", 0.8333, 0.6667, 0.1771], ["C", 0.8333, 0.1667, 0.1771], ["Si", 1.0, 0.5, 0.2181], ["Si", 0.1667, 0.8333, 0.2181], ["Si", 0.0, 0.0, 0.2181], ["Si", 0.1667, 0.3333, 0.2181], ["Si", 0.3333, 0.6667, 0.2181], ["Si", 0.3333, 0.1667, 0.2181], ["Si", 0.5, 0.5, 0.2181], ["Si", 0.6667, 0.8333, 0.2181], ["Si", 0.5, 1.0, 0.2181], ["Si", 0.6667, 0.3333, 0.2181], ["Si", 0.8333, 0.6667, 0.2181], ["Si", 0.8333, 0.1667, 0.2181], ["C", 0.1667, 0.6667, 0.2317], ["C", 0.3333, 0.0, 0.2317], ["C", 0.1667, 0.1667, 0.2317], ["C", 0.3333, 0.5, 0.2317], ["C", 0.5, 0.8333, 0.2317], ["C", 0.5, 0.3333, 0.2317], ["C", 0.6667, 0.6667, 0.2317], ["C", 0.8333, 0.0, 0.2317], ["C", 0.6667, 0.1667, 0.2317], ["C", 0.8333, 0.5, 0.2317], ["C", 0.0, 0.8333, 0.2317], ["C", 0.0, 0.3333, 0.2317], ["H", 0.1667, 0.6667, 0.2549], ["H", 0.3333, 0.0, 0.2549], ["H", 0.1667, 0.1667, 0.2549], ["H", 0.3333, 0.5, 0.2549], ["H", 0.5, 0.8333, 0.2549], ["H", 0.5, 0.3333, 0.2549], ["H", 0.6667, 0.6667, 0.2549], ["H", 0.8333, 0.0, 0.2549], ["H", 0.6667, 0.1667, 0.2549], ["H", 0.8333, 0.5, 0.2549], ["H", 0.0, 0.8333, 0.2549], ["H", 0.0, 0.3333, 0.2549], ["O", 0.6563, 0.5169, 0.6776], ["O", 0.4733, 0.1681, 0.9152], ["O", 0.4923, 0.6738, 0.6786], ["Ta", 0.9889, 0.8397, 0.6555], ["O", 0.8375, 0.7831, 0.9178], ["O", 0.3218, 0.8547, 0.6768], ["O", 0.3695, 0.6242, 0.8735], ["O", 0.1526, 0.8118, 0.964], ["O", 0.5997, 0.8642, 0.7614], ["O", 0.0651, 0.4428, 0.8485], ["O", 0.3483, 0.7973, 0.8262], ["Ta", 0.9893, 0.3253, 0.653], ["O", 0.9813, 0.4753, 0.6287], ["O", 0.0295, 0.7556, 0.6873], ["Ta", 0.0627, 0.1197, 0.7638], ["O", 0.752, 0.8435, 0.8706], ["Al", 0.4126, 0.4053, 0.7732], ["Ta", 0.0568, 0.0443, 0.8297], ["O", 0.3367, 0.1554, 0.6275], ["O", 0.9799, 0.4461, 0.7312], ["O", 0.1343, 0.3185, 0.6293], ["O", 0.9183, 0.1665, 0.7472], ["Ta", 0.3441, 0.1299, 0.8812], ["O", 0.3397, 0.69, 0.9653], ["O", 0.4822, 0.2977, 0.7632], ["Ta", 0.6857, 0.7731, 0.7842], ["O", 0.0025, 0.9908, 0.6292], ["O", 0.1631, 0.4907, 0.9195], ["O", 0.5368, 0.6792, 0.9216], ["Ta", 0.0215, 0.8593, 0.9336], ["O", 0.027, 0.5035, 0.9643], ["O", 0.304, 0.9337, 0.8728], ["Ta", 0.4611, 0.5288, 0.8924], ["O", 0.0391, 0.2146, 0.8032], ["O", 0.6726, 0.9815, 0.9156], ["Ta", 0.351, 0.0249, 0.6539], ["O", 0.7779, 0.2186, 0.8637], ["O", 0.5553, 0.5885, 0.7686], ["Ta", 0.1633, 0.9163, 0.7157], ["O", 0.985, 0.8579, 0.8445], ["Al", 0.6842, 0.6601, 0.9418], ["O", 0.1462, 0.4929, 0.6724], ["O", 0.6591, 0.8127, 0.6282], ["O", 0.9185, 0.0833, 0.8477], ["O", 0.3566, 0.3301, 0.9032], ["O", 0.8808, 0.9315, 0.7808], ["Ta", 0.4757, 0.8752, 0.79], ["O", 0.896, 0.3886, 0.9113], ["O", 0.095, 0.7522, 0.742], ["O", 0.1628, 0.852, 0.6293], ["O", 0.0983, 0.493, 0.7829], ["O", 0.8189, 0.8166, 0.6738], ["Ta", 0.5048, 0.3197, 0.9391], ["O", 0.6559, 0.8103, 0.9655], ["O", 0.4861, 0.2255, 0.8574], ["Ta", 0.175, 0.6557, 0.9366], ["O", 0.0689, 0.0046, 0.7315], ["O", 0.7456, 0.6792, 0.8158], ["O", 0.2279, 0.2989, 0.7569], ["O", 0.597, 0.8208, 0.8139], ["Ta", 0.8575, 0.2556, 0.7207], ["Ta", 0.9941, 0.3041, 0.9356], ["Ta", 0.8989, 0.409, 0.8715], ["O", 0.517, 0.984, 0.9652], ["O", 0.8268, 0.356, 0.6794], ["O", 0.059, 0.7045, 0.9153], ["O", 0.2745, 0.6467, 0.716], ["O", 0.838, 0.1791, 0.6285], ["O", 0.6481, 0.3261, 0.9644], ["Ta", 0.3132, 0.6717, 0.6734], ["O", 0.6196, 0.4999, 0.9176], ["Al", 0.5037, 0.1584, 0.7516], ["O", 0.3472, 0.2015, 0.9651], ["Ta", 0.3871, 0.8167, 0.8653], ["O", 0.1811, 0.009, 0.6756], ["O", 0.0112, 0.9805, 0.9644], ["Ta", 0.662, 0.3534, 0.667], ["O", 0.5239, 0.5196, 0.6288], ["O", 0.5859, 0.5546, 0.8631], ["O", 0.5779, 0.9508, 0.8639], ["O", 0.3299, 0.6752, 0.6313], ["Ta", 0.7888, 0.697, 0.8539], ["Ta", 0.144, 0.4092, 0.8126], ["O", 0.6658, 0.3414, 0.6276], ["O", 0.8441, 0.6824, 0.6292], ["Ta", 0.7803, 0.034, 0.8776], ["O", 0.3486, 0.0272, 0.7295], ["O", 0.145, 0.0014, 0.91], ["O", 0.8475, 0.1938, 0.9638], ["O", 0.478, 0.0001, 0.6281], ["O", 0.5086, 0.0565, 0.7817], ["O", 0.8287, 0.673, 0.9652], ["O", 0.8462, 0.5484, 0.8617], ["O", 0.6676, 0.2039, 0.7305], ["O", 0.5247, 0.5047, 0.9652], ["O", 0.9418, 0.1642, 0.9064], ["Ta", 0.1525, 0.6161, 0.7468], ["Ta", 0.6394, 0.6733, 0.6567], ["O", 0.9363, 0.206, 0.6872], ["O", 0.1522, 0.061, 0.7932], ["O", 0.1374, 0.3145, 0.9632], ["O", 0.3127, 0.7402, 0.7703], ["O", 0.2039, 0.149, 0.8544], ["Ta", 0.5301, 0.853, 0.9391], ["O", 0.4959, 0.1784, 0.677], ["O", 0.3583, 0.7944, 0.9149], ["O", 0.3272, 0.4413, 0.8063]]}, "definitions": "The barrier for holes is the channel's valence edge less the insulator's, and that for electrons is the insulator's conduction edge less the channel's. By our own rule, the glass's valence edge passes over one filled level for every 20 anions, which in oxides usually puts it 0.2 to 0.7 eV under the highest, and with nitrogen can put it further. Its conduction edge passes over up to as many empty levels that are spread over fewer than ten atoms.", "notes_on_the_results": {"known_limit": "Against 12 measured cases on GaN and SiC, ten of this method's conduction edges were within about 0.8 eV, as often high as low. MgO's was about 3 eV too low, and that of an oxide of Al and Ti 1.5 eV too high. So a change in the barrier for electrons between insulators was no better than predicting none. "}, "run_times": ["r²SCAN and HSE06 on the channel's crystal (8 atoms): 8 s on 16 vCPUs (Intel Xeon).", "melt, quench and vibrations of the glass with PET-MAD, 6 runs (102 atoms): 797 to 1,451 s each on 4 vCPUs (AMD EPYC, Intel Xeon).", "r²SCAN relaxation of the glass in the DFT code, 6 runs (102 atoms): 92 to 294 s each on 16 vCPUs (AMD EPYC).", "levels of the glass in the DFT code, once with HSE06 and twice with dielectric-dependent PBE0, 6 runs (102 atoms): 207 to 438 s each on 16 vCPUs (AMD EPYC, Intel Xeon).", "melt and quench of the insulator on the channel with PET-MAD, 10 runs (275 atoms): 552 to 1,570 s each on 16 vCPUs (AMD EPYC, Intel Xeon).", "r²SCAN relaxation of the stack in the DFT code, 10 runs (371 atoms): 209 to 370 s each on 16 vCPUs (AMD EPYC, Intel Xeon)."]}